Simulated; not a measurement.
{"series": "Si on Zn in MgZnO₂", "what_changes": "the dopant's concentration, and with it the shape of its ordered array", "about": "These values are gathered from the members' own records, and the series may have further members that aren't given here. A pair of members is compared in the methods that have both. The methods disagree on it if two put it in opposite orders, each by more than any stated margin, and it's otherwise too close to tell if one is within that margin. Signs are counted likewise. A percentage is null where the mean size is within the margin. Agreement between methods doesn't show that they're right.", "quantities": [{"quantity": "free electrons for each dopant, with holes negative", "methods_and_checks": ["Plane-wave PAW calculations in VASP 6.6.1 (our patched build) of ordered supercells with the undoped lattice, on r²SCAN's structures (with rVV10 in a layered host), with no spin–orbit coupling. Our own script unfolds their bands onto the host's."], "members": [{"member": "3.12% of the Zn sites (6.6×10²⁰ cm⁻³)", "r²SCAN": 2.0, "TASK": 2.0, "LAK": 2.0}, {"member": "6.25% of the Zn sites (1.3×10²¹ cm⁻³)", "HSE06": 2.0, "r²SCAN": 2.0, "TASK": 2.0, "LAK": 2.0}, {"member": "12.5% of the Zn sites (2.6×10²¹ cm⁻³)", "note": "Here the host is distorted throughout the cell, which changes its bands too. In HSE06, r²SCAN, TASK and LAK a band edge isn't well defined.", "HSE06": 0.0, "r²SCAN": 0.0, "TASK": 0.0, "LAK": 0.0}], "agreement": {"margin": 0.15, "all methods": {"on_each_member's_sign": {"agree": 2, "disagree": 0, "too_close_to_tell": 1}, "on_each_pair's_order": {"agree": 2, "disagree": 0, "too_close_to_tell": 1}}, "TASK against r²SCAN": {"on_each_member's_sign": {"agree": 2, "disagree": 0, "too_close_to_tell": 1}, "on_each_pair's_order": {"agree": 2, "disagree": 0, "too_close_to_tell": 1}, "mean_difference": 0.0, "mean_absolute_difference_as_percent_of_the_mean_size": 0.0, "mean_absolute_difference_in_changes_between_members_as_percent_of_their_mean_size": 0.0}, "LAK against r²SCAN": {"on_each_member's_sign": {"agree": 2, "disagree": 0, "too_close_to_tell": 1}, "on_each_pair's_order": {"agree": 2, "disagree": 0, "too_close_to_tell": 1}, "mean_difference": 0.0, "mean_absolute_difference_as_percent_of_the_mean_size": 0.0, "mean_absolute_difference_in_changes_between_members_as_percent_of_their_mean_size": 0.0}, "HSE06 against r²SCAN": {"on_each_member's_sign": {"agree": 1, "disagree": 0, "too_close_to_tell": 1}, "on_each_pair's_order": {"agree": 1, "disagree": 0}, "mean_difference": 0.0, "mean_absolute_difference_as_percent_of_the_mean_size": 0.0, "mean_absolute_difference_in_changes_between_members_as_percent_of_their_mean_size": 0.0}}}, {"quantity": "the change in the gap between the host's band edges, at the undoped lattice, in eV", "methods_and_checks": ["Plane-wave PAW calculations in VASP 6.6.1 (our patched build) of ordered supercells with the undoped lattice, on r²SCAN's structures (with rVV10 in a layered host), with no spin–orbit coupling. Our own script unfolds their bands onto the host's. None of these functionals has the carriers' dynamical screening, which narrows a real doped crystal's gap, and only the hybrid has part of their exchange. The gap's narrowing by carriers missed our check: for Si in β-Ga₂O₃ and Zn in GaAs, HSE06 gave only about 12% of that inferred from measurements, and the meta-GGAs about 5%. For 11 isovalent dopants in tetrahedral hosts and In₂O₃, HSE06's change of gap, with the lattice free, always had the measured sign, and a median error of 0.02 eV, or 18% (15 to 34% in the meta-GGAs). It missed our check on the differences between one host's dopants. The array's shape matters. For 147 dopants in two shapes of cell, scaled to one concentration, r²SCAN's change of gap differed by a median of 0.012 eV (28% of it), and for one in ten by over 0.04 eV, or more than its own size. The edges are the host's own, at Γ and at Γ, and each is the mean of any states that the dopant splits, at one k-point of the cell. Its own states, a split-off one or another valley may lie further into the gap."], "members": [{"member": "3.12% of the Zn sites (6.6×10²⁰ cm⁻³)", "r²SCAN": -0.101, "TASK": -0.165, "LAK": -0.092}, {"member": "6.25% of the Zn sites (1.3×10²¹ cm⁻³)", "HSE06": -0.356, "r²SCAN": -0.123, "TASK": -0.236, "LAK": -0.107}, {"member": "12.5% of the Zn sites (2.6×10²¹ cm⁻³)", "note": "Here the host is distorted throughout the cell, which changes its bands too. In HSE06, r²SCAN, TASK and LAK a band edge isn't well defined."}], "agreement": {"margin": 0.01, "all methods": {"on_each_member's_sign": {"agree": 2, "disagree": 0}, "on_each_pair's_order": {"agree": 1, "disagree": 0}}, "TASK against r²SCAN": {"on_each_member's_sign": {"agree": 2, "disagree": 0}, "on_each_pair's_order": {"agree": 1, "disagree": 0}, "mean_difference": -0.0885, "mean_absolute_difference_as_percent_of_the_mean_size": 79.0, "mean_absolute_difference_in_changes_between_members_as_percent_of_their_mean_size": 222.7}, "LAK against r²SCAN": {"on_each_member's_sign": {"agree": 2, "disagree": 0}, "on_each_pair's_order": {"agree": 1, "disagree": 0}, "mean_difference": 0.0125, "mean_absolute_difference_as_percent_of_the_mean_size": 11.2, "mean_absolute_difference_in_changes_between_members_as_percent_of_their_mean_size": 31.8}}}, {"quantity": "the change in the gap once the lattice is free, in eV", "methods_and_checks": ["Plane-wave PAW calculations in VASP 6.6.1 (our patched build) of ordered supercells with the undoped lattice, on r²SCAN's structures (with rVV10 in a layered host), with no spin–orbit coupling. Our own script unfolds their bands onto the host's. None of these functionals has the carriers' dynamical screening, which narrows a real doped crystal's gap, and only the hybrid has part of their exchange. The gap's narrowing by carriers missed our check: for Si in β-Ga₂O₃ and Zn in GaAs, HSE06 gave only about 12% of that inferred from measurements, and the meta-GGAs about 5%. For 11 isovalent dopants in tetrahedral hosts and In₂O₃, HSE06's change of gap, with the lattice free, always had the measured sign, and a median error of 0.02 eV, or 18% (15 to 34% in the meta-GGAs). It missed our check on the differences between one host's dopants. The array's shape matters. For 147 dopants in two shapes of cell, scaled to one concentration, r²SCAN's change of gap differed by a median of 0.012 eV (28% of it), and for one in ten by over 0.04 eV, or more than its own size. The edges are the host's own, at Γ and at Γ, and each is the mean of any states that the dopant splits, at one k-point of the cell. Its own states, a split-off one or another valley may lie further into the gap. To that is added the undoped host's change of gap, in r²SCAN, under the strain that would free the doped cell."], "members": [{"member": "3.12% of the Zn sites (6.6×10²⁰ cm⁻³)", "r²SCAN": -0.113, "TASK": -0.177, "LAK": -0.104}, {"member": "6.25% of the Zn sites (1.3×10²¹ cm⁻³)", "HSE06": -0.378, "r²SCAN": -0.145, "TASK": -0.258, "LAK": -0.129}, {"member": "12.5% of the Zn sites (2.6×10²¹ cm⁻³)", "note": "Here the host is distorted throughout the cell, which changes its bands too. In HSE06, r²SCAN, TASK and LAK a band edge isn't well defined."}], "agreement": {"margin": 0.01, "all methods": {"on_each_member's_sign": {"agree": 2, "disagree": 0}, "on_each_pair's_order": {"agree": 1, "disagree": 0}}, "TASK against r²SCAN": {"on_each_member's_sign": {"agree": 2, "disagree": 0}, "on_each_pair's_order": {"agree": 1, "disagree": 0}, "mean_difference": -0.0885, "mean_absolute_difference_as_percent_of_the_mean_size": 68.6, "mean_absolute_difference_in_changes_between_members_as_percent_of_their_mean_size": 153.1}, "LAK against r²SCAN": {"on_each_member's_sign": {"agree": 2, "disagree": 0}, "on_each_pair's_order": {"agree": 1, "disagree": 0}, "mean_difference": 0.0125, "mean_absolute_difference_as_percent_of_the_mean_size": 9.7, "mean_absolute_difference_in_changes_between_members_as_percent_of_their_mean_size": 21.9}}}, {"quantity": "the Fermi level's depth into the conduction band, in eV", "methods_and_checks": ["Plane-wave PAW calculations in VASP 6.6.1 (our patched build) of ordered supercells with the undoped lattice, on r²SCAN's structures (with rVV10 in a layered host), with no spin–orbit coupling. Our own script unfolds their bands onto the host's. The rise of the absorption edge, or of the Fermi level over the valence edge, missed our check: for 10 donors in oxides and GaN, HSE06's was always above the measured one, by a median of 0.24 eV, or 82%, and the meta-GGAs' by 0.23 to 0.29 eV. It had the right order in 39 of the 41 pairs of one lab's samples that differ by over 0.05 eV. Between two shapes of cell, for 120 donors and acceptors in r²SCAN, the dopant's effect on the Fermi level differed by a median of 0.006 eV (2% of its depth), and for one in ten by over 0.04 eV (9%). Its effect on the mass differed by under 4% of the mass for nine in ten."], "members": [{"member": "3.12% of the Zn sites (6.6×10²⁰ cm⁻³)", "r²SCAN": 1.1, "TASK": 1.036, "LAK": 1.086}, {"member": "6.25% of the Zn sites (1.3×10²¹ cm⁻³)", "HSE06": 1.655, "r²SCAN": 1.542, "TASK": 1.473, "LAK": 1.528}], "agreement": {"margin": 0.03, "all methods": {"on_each_member's_sign": {"agree": 2, "disagree": 0}, "on_each_pair's_order": {"agree": 1, "disagree": 0}}, "TASK against r²SCAN": {"on_each_member's_sign": {"agree": 2, "disagree": 0}, "on_each_pair's_order": {"agree": 1, "disagree": 0}, "mean_difference": -0.0665, "mean_absolute_difference_as_percent_of_the_mean_size": 5.0, "mean_absolute_difference_in_changes_between_members_as_percent_of_their_mean_size": 1.1}, "LAK against r²SCAN": {"on_each_member's_sign": {"agree": 2, "disagree": 0}, "on_each_pair's_order": {"agree": 1, "disagree": 0}, "mean_difference": -0.014, "mean_absolute_difference_as_percent_of_the_mean_size": 1.1, "mean_absolute_difference_in_changes_between_members_as_percent_of_their_mean_size": 0.0}}}, {"quantity": "the electrons' optical mass, in free electron masses", "methods_and_checks": ["Plane-wave PAW calculations in VASP 6.6.1 (our patched build) of ordered supercells with the undoped lattice, on r²SCAN's structures (with rVV10 in a layered host), with no spin–orbit coupling. Our own script unfolds their bands onto the host's. The masses missed our check against measured plasma energies: for 10 pairs of host and dopant, HSE06's median error was 32%, and the meta-GGAs' 19 to 34%. In HSE06, Mo in In₂O₃ got no mass, and counts as a miss. P in Ge was within 1%, Sn in In₂O₃ about 10% too light, C in GaAs 45% too heavy, and Nb in SrTiO₃ 65% too light. Two labs' masses for Al in ZnO themselves differ by a factor of 1.8. Between two shapes of cell, for 120 donors and acceptors in r²SCAN, the dopant's effect on the Fermi level differed by a median of 0.006 eV (2% of its depth), and for one in ten by over 0.04 eV (9%). Its effect on the mass differed by under 4% of the mass for nine in ten."], "members": [{"member": "3.12% of the Zn sites (6.6×10²⁰ cm⁻³)", "r²SCAN": 0.507, "TASK": 0.513, "LAK": 0.507}, {"member": "6.25% of the Zn sites (1.3×10²¹ cm⁻³)", "HSE06": 0.556, "r²SCAN": 0.609, "TASK": 0.605, "LAK": 0.606}], "agreement": {"margin": 0.04, "all methods": {"on_each_member's_sign": {"agree": 2, "disagree": 0}, "on_each_pair's_order": {"agree": 1, "disagree": 0}}, "TASK against r²SCAN": {"on_each_member's_sign": {"agree": 2, "disagree": 0}, "on_each_pair's_order": {"agree": 1, "disagree": 0}, "mean_difference": 0.001, "mean_absolute_difference_as_percent_of_the_mean_size": 0.9, "mean_absolute_difference_in_changes_between_members_as_percent_of_their_mean_size": 9.8}, "LAK against r²SCAN": {"on_each_member's_sign": {"agree": 2, "disagree": 0}, "on_each_pair's_order": {"agree": 1, "disagree": 0}, "mean_difference": -0.0015, "mean_absolute_difference_as_percent_of_the_mean_size": 0.3, "mean_absolute_difference_in_changes_between_members_as_percent_of_their_mean_size": 2.9}}}, {"quantity": "the electrons' optical mass over that of the undoped host's rigid bands with as many, less one, in %", "methods_and_checks": ["Plane-wave PAW calculations in VASP 6.6.1 (our patched build) of ordered supercells with the undoped lattice, on r²SCAN's structures (with rVV10 in a layered host), with no spin–orbit coupling. Our own script unfolds their bands onto the host's. Between two shapes of cell, for 120 donors and acceptors in r²SCAN, the dopant's effect on the Fermi level differed by a median of 0.006 eV (2% of its depth), and for one in ten by over 0.04 eV (9%). Its effect on the mass differed by under 4% of the mass for nine in ten."], "members": [{"member": "3.12% of the Zn sites (6.6×10²⁰ cm⁻³)", "r²SCAN": 0.0, "TASK": 0.0, "LAK": 0.0}, {"member": "6.25% of the Zn sites (1.3×10²¹ cm⁻³)", "HSE06": -3.0, "r²SCAN": 1.0, "TASK": 1.0, "LAK": 2.0}], "agreement": {"margin": 8.0, "all methods": {"on_each_member's_sign": {"agree": 0, "disagree": 0, "too_close_to_tell": 2}, "on_each_pair's_order": {"agree": 0, "disagree": 0, "too_close_to_tell": 1}}, "TASK against r²SCAN": {"on_each_member's_sign": {"agree": 0, "disagree": 0, "too_close_to_tell": 2}, "on_each_pair's_order": {"agree": 0, "disagree": 0, "too_close_to_tell": 1}, "mean_difference": 0.0, "mean_absolute_difference_as_percent_of_the_mean_size": null, "mean_absolute_difference_in_changes_between_members_as_percent_of_their_mean_size": null}, "LAK against r²SCAN": {"on_each_member's_sign": {"agree": 0, "disagree": 0, "too_close_to_tell": 2}, "on_each_pair's_order": {"agree": 0, "disagree": 0, "too_close_to_tell": 1}, "mean_difference": 0.5, "mean_absolute_difference_as_percent_of_the_mean_size": null, "mean_absolute_difference_in_changes_between_members_as_percent_of_their_mean_size": null}}}, {"quantity": "the rise of the vertical absorption edge with electrons, at the undoped lattice, in eV", "methods_and_checks": ["Plane-wave PAW calculations in VASP 6.6.1 (our patched build) of ordered supercells with the undoped lattice, on r²SCAN's structures (with rVV10 in a layered host), with no spin–orbit coupling. Our own script unfolds their bands onto the host's. None of these functionals has the carriers' dynamical screening, which narrows a real doped crystal's gap, and only the hybrid has part of their exchange. The rise of the absorption edge, or of the Fermi level over the valence edge, missed our check: for 10 donors in oxides and GaN, HSE06's was always above the measured one, by a median of 0.24 eV, or 82%, and the meta-GGAs' by 0.23 to 0.29 eV. It had the right order in 39 of the 41 pairs of one lab's samples that differ by over 0.05 eV."], "members": [{"member": "3.12% of the Zn sites (6.6×10²⁰ cm⁻³)", "r²SCAN": 1.009, "TASK": 0.879, "LAK": 1.002}, {"member": "6.25% of the Zn sites (1.3×10²¹ cm⁻³)", "HSE06": 1.319, "r²SCAN": 1.435, "TASK": 1.25, "LAK": 1.434}], "agreement": {"margin": 0.03, "all methods": {"on_each_member's_sign": {"agree": 2, "disagree": 0}, "on_each_pair's_order": {"agree": 1, "disagree": 0}}, "TASK against r²SCAN": {"on_each_member's_sign": {"agree": 2, "disagree": 0}, "on_each_pair's_order": {"agree": 1, "disagree": 0}, "mean_difference": -0.157, "mean_absolute_difference_as_percent_of_the_mean_size": 12.9, "mean_absolute_difference_in_changes_between_members_as_percent_of_their_mean_size": 12.9}, "LAK against r²SCAN": {"on_each_member's_sign": {"agree": 2, "disagree": 0}, "on_each_pair's_order": {"agree": 1, "disagree": 0}, "mean_difference": -0.004, "mean_absolute_difference_as_percent_of_the_mean_size": 0.3, "mean_absolute_difference_in_changes_between_members_as_percent_of_their_mean_size": 1.4}}}, {"quantity": "the lattice's mean linear strain over the dopants' density, in Å³", "methods_and_checks": ["r²SCAN in VASP 6.6.1 (our patched build): the stress of an ordered supercell, relaxed at the undoped lattice, over the host's stiffness. Against measured lattices, for 17 dopants in Si, Ge, diamond, GaAs, GaSb and two oxides, the median error in the strain over the dopants' density was 0.25 Å³, or 9%, with every sign right, which passed our check. In those oxides, Nb's in SrTiO₃ was 1% too large, and Sn's in In₂O₃ 37% too small. It has no layered host."], "members": [{"member": "3.12% of the Zn sites (6.6×10²⁰ cm⁻³)", "r²SCAN": 1.95}, {"member": "6.25% of the Zn sites (1.3×10²¹ cm⁻³)", "r²SCAN": 1.83}, {"member": "12.5% of the Zn sites (2.6×10²¹ cm⁻³)", "note": "Here the host is distorted throughout the cell, which changes its bands too. In HSE06, r²SCAN, TASK and LAK a band edge isn't well defined.", "r²SCAN": -0.56}]}]}